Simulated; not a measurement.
{"formula": "Ba2HIO6", "space_group": "Cm", "property": "refractive index and optical absorption", "method": {"name": "r²SCAN by independent particles, moved to HSE06's gap, without excitons, local fields, phonons or spin–orbit coupling", "program": "dft", "known_error": "In our tests on 54 crystals with direct gaps over 1.2 eV, it missed the refractive index measured below the gap by 3% on average, while Abbe numbers were about a quarter too high, and absorption near the edge was often only half the measured."}, "notes": ["If p, d or f levels of I form a band edge, spin–orbit coupling mixes them, which can brighten a weak or forbidden transition, though not one that parity forbids, and can shrink the spread between polarisations.", "The remaining notes are on the crystal's structure and ground state.", "The gap in r²SCAN is typically 20 to 30% too narrow, by our tests."], "values": {"refractive_index_at_long_wavelengths": 1.82, "electronic_permittivity": 3.31, "refractive_index_at_589_nm": 1.85, "refractive_index_at_589_nm_by_polarisation": {"at 8° from a": 1.83, "along b": 1.85, "nearly perpendicular to the ab plane": 1.86}, "birefringence_at_long_wavelengths": 0.03, "birefringence_at_589_nm": 0.032, "abbe_number": 46, "onset_of_direct_absorption_at_1_per_μm_eV": 4.89, "onset_above_band_gap_eV": 0.65, "onset_of_direct_absorption_at_10_per_μm_eV": 5.53, "direct_absorption_at_589_nm_per_μm": 0, "efficiency_of_an_ideal_solar_cell_0.5_μm_thick_by_direct_absorption_percent": 0.0}, "structure": {"cell": {"a": 7.99, "b": 8.792, "c": 5.618, "beta": 131.55}, "sites": [["Ba", "4b", 0, 0.2373, 0], ["H", "2a", 0.2187, 0, 0.6111], ["I", "2a", 0.4989, 0, 0.4946], ["O", "2a", 0.2037, 0, 0.4246], ["O", "2a", 0.2894, 0, 0.048], ["O", "2a", 0.6564, 0, 0.9266], ["O", "2a", 0.748, 0, 0.541], ["O", "4b", 0.4804, 0.2125, 0.4869]], "relaxed_in": "r²SCAN", "starting_structure": "a calculated one from the Alexandria database"}, "ground_state": {"method": "r²SCAN", "program": "dft", "energy_above_hull_meV_per_atom": 1, "magnetic_order": "none"}, "notes_on_the_results": {"notes": ["Every transition is moved up by 1.18 eV, which makes the least direct gap 4.24 eV, as in HSE06. That is also its band gap.", "The transition across r²SCAN's least direct gap, at Γ, is forbidden or nearly so: its Kane energy 2|p|²/m is under 0.01 eV. The first transition at that point whose mean Kane energy is 1 eV or more lies 0.82 eV higher.", "Direct absorption that is under 1 per μm, but can still matter in a thick piece, begins at the least direct gap of 4.24 eV.", "Some polarisation reaches 1 per μm at 4.67 eV, and at 5.07 eV all of them do, a spread of 0.40 eV. The first polarisation lies at 5° from c and the last perpendicular to the bc plane, 82° apart.", "Up to 11 eV, the mean ε₂, smoothed by 0.1 eV, has peaks of 1.3 at 6.4 eV and 6.4 at 10.7 eV.", "The onsets share the error of HSE06's gap. In our tests on crystals other than halides to which it gave 4 to 6 eV, HSE06 missed 14 measured band gaps by 0.4 eV on average, nearly always too narrow, and 28 edges of absorption by as much, either way."]}, "run_times": {"this_property": ["HSE06 single point with band energies (10 atoms, 36 k-points, bands at 5 k-points): 14 s on 16 vCPUs (AMD EPYC).", "r²SCAN single point with independent-particle optics (10 atoms, 5×5×5 k-mesh, 79 bands, k·p interpolation between the k-points): 63 s on 4 vCPUs (Intel Xeon).", "r²SCAN single point with independent-particle optics (10 atoms, 5×5×5 k-mesh, 1 k-point for the optics, 27 empty bands): 20 s on 4 vCPUs (AMD EPYC).", "Together these used 9.3 vCPU-minutes."]}}